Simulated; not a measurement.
{"formula": "LaVOSe2", "space_group": "C2/m", "property": "surface energy and work function", "of": {"face": "(1 0 0)", "terminations": ["half a plane of Se, with O at 0.27 Å beneath it as cut", "half a plane of Se, with Se at 1.12 Å and 2 V at 1.65 Å beneath it as cut"]}, "method": {"name": "r²SCAN on a slab", "program": "dft", "known_error": "In our r²SCAN tests on four faces of Fe and Ni, work functions were 0.25 to 1.0 eV too low, and Fe's mean surface energy matched measurement; other magnets' are untested."}, "notes": ["The slab was started in the crystal's magnetic order, and no other was tried at the face.", "The surface stress is rough: in our test on one face of a metal, it went from 0.8 to 1.9 N/m with the mesh and the thickness.", "The moments are sizes, for each element's outermost atoms, however deep those lie. Each is within a sphere whose radius is about 0.4 of its atom's shortest bond, so a change in that bond at the face changes the value by that alone.", "The cut leaves half of one plane on each side, and a face that ends in a whole plane can have very different values.", "The cut breaks 13.6 La–Se (3.17 to 3.27 Å), 3.0 V–O (1.98 Å) and 3.0 V–Se (2.57 Å) bonds per nm², for the two new faces together.", "The slab's two sides differ, so its energy and stress are their means, and any pair of numbers is in the order of the terminations.", "The slab is bare and stoichiometric. A learned potential (PET-OMat) chose its cut and starting positions, from which r²SCAN relaxed it, with its middle held. A reconstruction may have been missed, and no other thickness was tried.", "The remaining notes are on the crystal's structure and ground state.", "One compound that might be among its lowest competing phases, La₁₃V₇O₁₅Se₁₆ (space group Cmc2_1, with 102 atoms in its primitive cell), went uncalculated, so the energy above the hull may be too low.", "r²SCAN can give a metal moments that are too large, or that the real one lacks, and can choose the wrong order."], "caution": "The crystal's structure or ground state is in some doubt; see the notes after the results.", "values": {"mean_surface_energy_J_per_m2": 0.8, "work_function_eV": [4.68, 5.07], "mean_tensile_surface_stress_averaged_over_directions_N_per_m": 1.0, "outer_atoms_move_out_from_slab_middle_A": [{"Se": 0.24}, {"Se": 0.17}], "moment_within_spheres_of_topmost_atoms_μB": [{"V": {"least": 1.48, "greatest": 2.01}}, {"V": {"least": 1.44, "greatest": 1.88}}], "their_moment_within_spheres_in_the_crystal_μB": [{"V": {"least": 1.5, "greatest": 1.86}}, {"V": {"least": 1.5, "greatest": 1.86}}]}, "structure": {"cell": {"a": 11.755, "b": 3.887, "c": 8.492, "beta": 90.08}, "sites": [["La", "4i", 0.2306, 0, 0.6967], ["V", "2a", 0, 0, 0], ["V", "2d", 0, 0.5, 0.5], ["O", "4i", 0.3367, 0, 0.4429], ["Se", "4i", 0.0451, 0, 0.3007], ["Se", "4i", 0.3596, 0, 0.0358]], "relaxed_in": "r²SCAN", "starting_structure": "a measured one from the Crystallography Open Database", "slab": {"atoms": 40, "thickness_A": 11.8, "surface_cell": {"a": 7.77, "b": 8.49, "gamma": 90.0}}}, "ground_state": {"method": "r²SCAN", "program": "dft", "energy_above_hull_meV_per_atom": 4, "magnetic_order": "antiferromagnetic", "kind_of_order_is_decided_in_this_method": false}, "notes_on_the_results": {"notes": ["The slab has a gap of 0.11 eV, at whose middle the Fermi level is taken.", "Another cut of this face gives 0.85 J/m², as the mean of its two sides.", "The remaining notes are on the crystal's structure and ground state.", "The magnetic order is undecided, since the lowest states are too close to rank with confidence.", "The ground state's bands, in r²SCAN, touch or overlap only slightly, and that functional can close a real gap."]}, "run_times": {"this_property": ["The learned potential PET-OMat, first guess at the structure, which DFT may not use (20 atoms): 8 s on 4 vCPUs (Intel Xeon).", "The learned potential PET-OMat, screening and relaxations of candidate slabs, 5 runs: from 49 s (at most 96 atoms, 1 face) to 4.5 min (at most 96 atoms, 14 faces) on 16 vCPUs, summing to 8.7 min.", "r²SCAN relaxation in a fixed cell, 3 runs (spin-polarised, cell with vacuum): from 2.2 min (20 atoms, 50 k-points, 6 steps) to 7.8 min (40 atoms, 25 k-points, 10 steps) on 16 vCPUs (AMD EPYC), summing to 17 min.", "r²SCAN single point, 6 runs (spin-polarised): from 75 s (20 atoms, 560 k-points) to 5.9 min (40 atoms, 49 k-points, cell with vacuum) on 16 vCPUs (AMD EPYC), summing to 19 min.", "r²SCAN single point with band energies (40 atoms, 49 k-points, bands at 16 k-points, spin-polarised, cell with vacuum): 8.8 min on 16 vCPUs (AMD EPYC).", "r²SCAN relaxation in a fixed cell, with its SCF unconverged, 2 runs (60 atoms, 20 k-points, spin-polarised, cell with vacuum): 67 min to 2.7 h each on 16 vCPUs (AMD EPYC).", "r²SCAN relaxation in a fixed cell, out of memory (60 atoms, 20 k-points, spin-polarised, cell with vacuum): 6 s on 32 vCPUs (AMD EPYC).", "Together these used 75 vCPU-hours.", "These runs were for 4 cuts of its faces together."]}}